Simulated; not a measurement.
{"formula": "BaGaBi2", "space_group": "P4/mmm", "property": "electric field gradients and quadrupole couplings", "method": {"name": "r²SCAN+rVV10", "program": "dft", "known_error": "In our tests on 74 crystals, 83 quadrupole couplings of various elements lay typically 10% from the measured ones, and within 25% four times in five, though small ones can be far off."}, "notes": ["The gradients are for atoms at rest. Vzz is the tensor's principal value of largest size. A coupling is the size of eQVzz/h, for the isotope's tabulated quadrupole moment Q (Stone, IAEA, INDC(NDS)-0833, 2021, and for Bi arXiv:2503.19488). The gradients are calculated with harder PAW data than usual, which can change the gradients at elements other than Bi by about a tenth.", "Spin–orbit coupling is left out, which can move the gradients at and beside Bi. In our tests it moved some heavy elements' by next to nothing, and Bi's in Bi₂Se₃ by over half."], "caution": "Some of these results are doubtful; see the notes after them.", "structure": {"cell": {"a": 4.926, "c": 5.139}, "sites": [["Ba", "1a", 0, 0, 0], ["Ga", "1c", 0.5, 0.5, 0], ["Bi", "2e", 0, 0.5, 0.5]], "relaxed_in": "r²SCAN+rVV10", "starting_structure": "a calculated one from the Alexandria database"}, "values": {"sites": {"Ba": {"Vzz_1e21_V_per_m2": -2.35, "asymmetry": 0.0, "isotope": "137Ba", "quadrupole_coupling_size_MHz": 13.4, "highest_NQR_line_MHz": 6.7}, "Ga": {"Vzz_1e21_V_per_m2": 3.1, "asymmetry": 0.0, "isotope": "69Ga", "quadrupole_coupling_size_MHz": 12.8, "highest_NQR_line_MHz": 6.41}, "Bi": {"Vzz_1e21_V_per_m2": -59.0, "asymmetry": 0.95, "Vzz_axis": "along c", "isotope": "209Bi", "quadrupole_coupling_size_MHz": 602, "highest_NQR_line_MHz": 92.6}}}, "ground_state": {"method": "r²SCAN+rVV10", "program": "dft", "energy_above_hull_meV_per_atom": 182, "magnetic_order": "none"}, "notes_on_the_results": {"notes": ["By Löwdin's projections, Bi's p orbital along the axis of Vzz holds 1.19 electrons, and the two across it 0.99 each on average. These counts move charge from anions to cations, so they compare only between sites with like neighbours, and to about 0.03 electron. In our tests an imbalance of under 0.2 electron followed the gradient poorly.", "At Ba and Ga, a coarser mesh of k-points may change the gradient by up to a quarter, or by 0.04 × 10²¹ V/m² where it is small.", "Where the asymmetry is near 1, Vzz's sign and axis say little.", "The remaining notes are on the crystal's structure and ground state.", "Another structure of this formula, one from Alexandria in space group C2/c, lies 130 meV per atom below the crystal.", "Spin–orbit coupling takes the ground state's density of states at the Fermi level from 0.40 to 0.32 per eV per atom."]}, "run_times": {"this_property": ["r²SCAN+rVV10 single point with electric field gradients, 2 runs (4 atoms, 800 eV cutoff): 29 s (3,136 k-points) and 65 s (7,680 k-points) on 16 vCPUs (Intel Xeon).", "r²SCAN+rVV10 single point (4 atoms, 1,694 k-points): 22 s on 4 vCPUs (Intel Xeon).", "Together these used 27 vCPU-minutes."]}}